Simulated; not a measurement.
{"formula": "SnO2", "space_group": "Pa-3", "property": "point defect", "of": {"defect": "S on O's site"}, "method": {"name": "DD-RSH-CAM supercell at one k-point, with the atoms held where r²SCAN left them after a search in PBEsol, and corrected for its size", "program": "VASP 6.6.1, with our DFT code for the band gap and the permittivities, and pydefect 0.10.1 for the correction"}, "notes": ["No charge more positive than +4 was calculated, though it may reach one, so a level may be missing. An electron that might trap itself beside it wasn't sought. Only the nearest neighbours are listed, so longer bonds may be left out.", "In our tests on nine oxides of Zn, Cd or main-group metals, DD-RSH-CAM's gap was always wider than the measured one, by 0.7 eV on average. So this gap may be too wide, and levels may lie nearer one edge or both than is given.", "The remaining notes are on the crystal's structure and ground state.", "The gap of an oxide of Zn, Cd, In or tetravalent Sn in r²SCAN is often half the real one."], "caution": "Some of these results are doubtful; see the notes after them.", "values": {"host_band_gap_eV": 3.42, "stable_charges": [4, 2, 0], "further_charges_may_be_stable": true, "transition_levels": [{"charges": "+4/+2", "above_valence_band_eV": 2.07, "below_conduction_band_eV": 1.36}, {"charges": "+2/0", "above_valence_band_eV": 2.94, "below_conduction_band_eV": 0.48}]}, "structure": {"cell": {"a": 5.101}, "sites": [["Sn", "4a", 0, 0, 0], ["O", "8c", 0.3397, 0.3397, 0.3397]], "relaxed_in": "r²SCAN", "starting_structure": "a calculated one from the Materials Project"}, "ground_state": {"method": "r²SCAN", "program": "our DFT code", "energy_above_hull_meV_per_atom": 99, "magnetic_order": "none"}, "notes_on_the_results": {"notes": ["Charges from +4 to −2 were calculated, in a supercell of 96 atoms whose images lie 10.2 Å apart. There, at one mean-value k-point, away from Γ, VASP relaxed 21 defect structures with PBEsol, and then, with r²SCAN, the best at each charge that the defect held. A relaxation stops, often at its first step in the second functional, once it is predicted to gain under 4 meV more in the first or 8 meV in the second, and that gain is counted. One that runs out of steps may have up to 50 meV left. The size correction (after Kumagai and Oba) uses a static permittivity of 21.", "VASP then ran DD-RSH-CAM on five of the defect's structures and on the perfect cell, with the atoms held. Those are the states that were stable in r²SCAN or might become so, and the hybrid hasn't tested any other charge. The valence-band top is the perfect cell's highest level, moved by r²SCAN's step from its k-point to the true top, and the gap of 3.4 eV is DD-RSH-CAM's by our DFT code. These values leave out spin–orbit coupling, which hardly changes the ground state's gap. DD-RSH-CAM's share of exact exchange falls from 100% at short range to 21% at long range, which is the inverse of the crystal's electronic permittivity, and is half way between at 0.3 Å.", "As the Fermi level rises through the gap, the defect's charge goes from +4 to +2, then 0. (+4/+2) lies 2.07 eV above the valence-band top and 1.36 eV below the conduction-band bottom. It takes more than one electron at once (negative U), and there the charge +3 lies 0.96 eV higher. (+2/0) lies 2.94 eV above the valence-band top and 0.48 eV below the conduction-band bottom. It takes more than one electron at once (negative U), and there the charge +1 lies 0.45 eV higher by a hydrogen-like estimate. No negative state was found to be stable in the gap.", "Counting from the valence-band top, the study from r²SCAN's energies, in HSE06's gap of 2.6 eV, has (+4/+2) at 1.27 eV; (+2/0) at 2.20 eV. That puts (+4/+2) 1.30 eV and (+2/0) 0.37 eV below HSE06's conduction-band bottom.", "At a charge of 0, it has 3 Sn at 2.34 Å and 4 O at 2.77 Å, where O had 3 Sn at 2.08 Å and 4 O at 2.71 to 2.83 Å. At a charge of +2, it has 1 O at 1.67 Å, where O had 3 Sn at 2.08 Å (of which 3 Sn are now 2.45 Å away), and lies 0.6 Å off the site. At a charge of +4, it has 2 O at 1.58 to 1.61 Å, where O had 3 Sn at 2.08 Å (of which 3 Sn are now 2.47 to 3.19 Å away), and lies 1.1 Å off the site.", "At a charge of +4, DD-RSH-CAM leaves a force of 1.6 eV/Å, net of any in the perfect cell, on an atom, so that state might gain up to some tenths of an eV by relaxing.", "The remaining notes are on the crystal's structure and ground state.", "The crystal lies 99 meV per atom above another structure of this formula, one from the Materials Project in space group P4_2/mnm."], "on_the_method": {"known_error": "This sort of defect wasn't checked systematically, but donors' levels deeper than 0.1 eV were 0.4 eV from measured ones on average, and anion vacancies' 0.2 eV."}}, "run_times": {"this_property": ["Our DFT code, r²SCAN DFPT permittivity and Born charges with their ground state (12 atoms, 108 k-points, further k-points of its own for the field's response): 16 s on 16 vCPUs (AMD EPYC).", "Our DFT code, RPA@r²SCAN dielectric matrix at one q-point with its ground state (12 atoms, 4 k-points, 1,191 empty bands, 150 eV screening cutoff): 12 s on 16 vCPUs (Intel Xeon).", "Our DFT code, DD-RSH-CAM single point (12 atoms, 5×5×5 k-mesh): 22 s on 16 vCPUs (Intel Xeon).", "Our DFT code, DD-RSH-CAM's screened stand-in single point with band energies (12 atoms, 5×5×5 k-mesh, bands at 1 k-point): 25 s on 16 vCPUs (Intel Xeon).", "Our DFT code, r²SCAN single point (12 atoms, 5×5×5 k-mesh): 7 s on 4 vCPUs (Intel Xeon).", "Our DFT code, HSE06 single point with band energies (12 atoms, 5×5×5 k-mesh, bands at 1 k-point): 22 s on 16 vCPUs (Intel Xeon).", "Our DFT code, r²SCAN single point with band energies (12 atoms, 128 k-points, bands at 4 k-points): 6 s on 4 vCPUs (Intel Xeon).", "Our DFT code, r²SCAN DFPT Γ-point phonons, permittivity and Born charges with their ground state (12 atoms, 108 k-points, further k-points of its own for the field's response): 27 s on 16 vCPUs (AMD EPYC).", "pydefect, finite-size charge corrections, 26 runs: 2 to 3 s each on 4 vCPUs, summing to 62 s.", "Its runs, timed or not, include those on the perfect crystal, and the semilocal search for the defect's structures."]}}